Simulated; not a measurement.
{"formula": "RbNa2Ag3As2", "space_group": "R-3m", "property": "band gap", "method": {"name": "HSE06, without phonons or spin–orbit coupling, but for the values that name the coupling", "program": "dft", "known_error": "In our tests on 80 compounds of Cu or Ag, HSE06 missed the measured gap by 0.35 eV on average, and was usually too narrow."}, "notes": ["Coordinates of k are in the reciprocal axes of the conventional cell."], "structure": {"cell": {"a": 5.697, "c": 20.747}, "sites": [["Rb", "3a", 0, 0, 0], ["Na", "6c", 0, 0, 0.4099], ["Ag", "9d", 0.5, 0, 0.5], ["As", "6c", 0, 0, 0.2609]], "relaxed_in": "r²SCAN+rVV10", "starting_structure": "a calculated one, made by putting other elements into a structure from the Materials Project or the Crystallography Open Database and relaxing it with the learned potential PET-OMat"}, "values": {"band_gap_eV": 1.03, "gap_type": "direct", "valence_top_at": "zone-boundary point k = (0, 0, 1.5)", "conduction_bottom_at": "zone-boundary point k = (0, 0, 1.5)", "least_direct_gap_eV": 1.03, "band_gap_with_spin_orbit_eV": 0.95}, "ground_state": {"method": "r²SCAN+rVV10", "program": "dft", "energy_above_hull_meV_per_atom": 0, "band_gap_eV": 0.76, "magnetic_order": "none"}, "notes_on_the_results": {"notes": ["The gap with spin–orbit coupling is HSE06's, less the 0.08 eV that the coupling takes from the gap in r²SCAN on this structure."]}, "run_times": {"this_property": ["HSE06 single point with band energies (8 atoms, 108 k-points, bands at 2 k-points): 57 s on 16 vCPUs (Intel Xeon).", "r²SCAN single point, 2 runs (8 atoms): 10 s (4×4×4 k-mesh) and 18 s (245 k-points) on 4 vCPUs (Intel Xeon).", "r²SCAN single point with band energies, 2 runs (8 atoms, 196 k-points): 20 s (bands at 26 k-points) and 28 s (bands at 91 k-points) on 4 vCPUs (Intel Xeon).", "r²SCAN+SOC single point with band energies (8 atoms, 108 k-points, with a search for the band edges over many further k-points): 8 s on 16 vCPUs (AMD EPYC).", "Together these used 22 vCPU-minutes.", "Of these, the runs added for a study of the band edges with spin–orbit coupling (methods run: r²SCAN, r²SCAN+SOC) used 7.2 vCPU-minutes.", "A calculation may also rest on runs that weren't added for it."]}}